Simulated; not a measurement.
{"formula": "RhSeF", "space_group": "P3m1", "property": "Seebeck coefficient against doping and temperature", "of": {"carriers": "holes"}, "method": {"name": "Boltzmann equation at a constant relaxation time, on HSE06's bands with spin–orbit coupling, as our own script fitted them to its levels and r²SCAN's", "program": "The DFT code and BoltzTraP2 26.3.1", "known_error": "In our tests on 16 doped crystals with gaps under 1 eV in r²SCAN, it missed 66 measured coefficients by 20 μV/K in the median, and nine in ten by under 70."}, "notes": ["BoltzTraP2 interpolated the bands from 185 k-points that symmetry leaves distinct, and misses further points near the edges by about 1 meV.", "Each mass is that of one parabolic band with as many holes and the same conductivity or Seebeck coefficient.", "The values without an axis are for grains of all orientations side by side.", "While one sign of carrier conducts, the coefficient depends on how the relaxation time changes with energy, and not on its length. The second set of values has scattering in proportion to the density of states, which in doped crystals missed measurements by more, nearly always falling short, and sometimes had the wrong sign.", "The highest power factor is sought among the dopings of 10¹⁷ to 10²¹ per cm³ that give the coefficient the carriers' own sign, and leave the Fermi level within 0.5 eV of the gap.", "Doping only moves the Fermi level in the static crystal's bands, which is crude at 10²¹ per cm³. Phonon drag and polarons are left out, and whether the crystal can be so doped or so heated isn't calculated."], "caution": "Some of these results are doubtful; see the notes after them.", "values": {"net_doping_per_cm3": [1e+18, 1e+19, 1e+20, 1e+21], "seebeck_coefficient_microvolt_per_K": {"300 K": [484, 289, 117, 32], "600 K": [575, 378, 191, 65], "900 K": [633, 436, 244, 99]}, "seebeck_coefficient_with_scattering_by_density_of_states_microvolt_per_K": {"300 K": [433, 240, 79, 4], "600 K": [521, 324, 140, 13], "900 K": [571, 373, 182, 28]}, "seebeck_coefficient_by_axis_microvolt_per_K": {"a": {"300 K": [492, 296, 124, 40], "600 K": [589, 391, 204, 82], "900 K": [653, 456, 265, 121]}, "c": {"300 K": [479, 284, 111, 22], "600 K": [565, 368, 180, 45], "900 K": [616, 418, 225, 68]}}, "conductivity_over_relaxation_time_1e18_per_ohm_m_s": {"300 K": [0.033, 0.33, 3.1, 23], "600 K": [0.03, 0.3, 2.9, 22], "900 K": [0.027, 0.27, 2.6, 21]}, "conductivity_over_relaxation_time_by_axis_1e18_per_ohm_m_s": {"a": {"300 K": [0.02, 0.2, 2.0, 18], "600 K": [0.02, 0.2, 2.0, 18], "900 K": [0.019, 0.19, 1.9, 18]}, "c": {"300 K": [0.06, 0.59, 5.4, 31], "600 K": [0.052, 0.51, 4.8, 29], "900 K": [0.044, 0.44, 4.1, 26]}}, "undoped_seebeck_coefficient_microvolt_per_K": {"900 K": -69}, "undoped_seebeck_coefficient_with_scattering_by_density_of_states_microvolt_per_K": {"900 K": 27}, "undoped_seebeck_coefficient_by_axis_microvolt_per_K": {"a": {"900 K": -336}, "c": {"900 K": 360}}, "undoped_conductivity_over_relaxation_time_1e18_per_ohm_m_s": {"900 K": 0.00016}, "undoped_conductivity_over_relaxation_time_by_axis_1e18_per_ohm_m_s": {"a": {"900 K": 0.00015}, "c": {"900 K": 0.00019}}, "undoped_carriers_of_each_sign_per_cm3": {"900 K": 2900000000000000.0}, "fermi_level_below_the_valence_band_top_eV": {"300 K": [-0.08, -0.02, 0.07, 0.32], "600 K": [-0.22, -0.1, 0.04, 0.31], "900 K": [-0.38, -0.2, -0.01, 0.28]}, "conductivity_mass_in_electron_masses": {"300 K": [0.85, 0.85, 0.9, 1.2], "600 K": [0.93, 0.93, 0.97, 1.3], "900 K": [1.0, 1.0, 1.1, 1.4]}, "seebeck_mass_in_electron_masses": {"300 K": [0.93, 0.93, 0.94, 1.1], "600 K": [0.94, 0.94, 0.95, 1.1], "900 K": [0.99, 0.99, 1.0, 1.2]}, "highest_power_factor_over_relaxation_time_1e10_W_per_m_K2_s": {"300 K": 4.3, "600 K": 11, "900 K": 20}, "doping_at_that_power_factor_per_cm3": {"300 K": 7e+19, "600 K": 2e+20, "900 K": 5e+20}, "seebeck_coefficient_at_that_power_factor_microvolt_per_K": {"300 K": 139, "600 K": 142, "900 K": 128}, "gap_of_these_bands_eV": 1.67}, "structure": {"cell": {"a": 3.394, "c": 4.834}, "sites": [["Rh", "1a", 0, 0, 0], ["Se", "1b", "1/3", "2/3", 0.2677], ["F", "1c", "2/3", "1/3", 0.7602]], "relaxed_in": "r²SCAN+rVV10", "starting_structure": "a calculated one from the Open Quantum Materials Database"}, "ground_state": {"method": "r²SCAN+rVV10", "program": "dft", "energy_above_hull_meV_per_atom": 0, "magnetic_order": "none"}, "notes_on_the_results": {"notes": ["The bands are r²SCAN's, corrected by a fit to HSE06's own levels at 72 k-points. Near the edges the fit misses a point that is left out of it by about 3 meV, on average.", "The bands have a gap of 1.67 eV, against a gap of 0.97 eV in r²SCAN with spin–orbit coupling.", "Within 0.3 eV of their top, the valence bands have maxima at Γ (one valley).", "The undoped values hang on the gap, and the coefficient above all on the assumption that electrons and holes have the same relaxation time. At 900 K the two sets disagree even in its sign, so the bands alone don't settle it. At 900 K they hold only for a perfect crystal, since a real one's defects can outnumber so few carriers. At 900 K the coefficient can be tens of μV/K off, since the sums count no state over 18 kT from the Fermi level. At 300 and 600 K the gap is too wide for the sums to give them.", "The remaining notes are on the crystal's structure and ground state.", "In our tests on compounds of Rh, Ir, Pd, Pt or Au with oxygen or a halogen, so narrow a gap in r²SCAN+rVV10 was typically 45 to 65% narrower than HSE06's, which may itself be too wide."]}, "run_times": {"this_property": ["r²SCAN single point, 2 runs (3 atoms): 4 s (240 k-points) and 7 s (972 k-points) on 4 vCPUs (AMD EPYC).", "r²SCAN single point with band energies, 2 runs (3 atoms, 240 k-points): 6 s (bands at 6 k-points) and 7 s (bands at 132 k-points) on 4 vCPUs (AMD EPYC).", "r²SCAN+SOC single point with band energies, 5 runs (3 atoms, 240 k-points): from 7 s (bands at 3 k-points) to 14 s (bands at 137 k-points) on 4 vCPUs (AMD EPYC), summing to 50 s.", "Gaussian-process model of a hybrid's correction to the bands, 3 runs: 1 s each on 4 vCPUs (Intel Xeon), summing to 3 s.", "HSE06+SOC single point with band energies, 2 runs (3 atoms, 144 k-points, light settings): 45 s (bands at 20 k-points) and 51 s (bands at 28 k-points) on 16 vCPUs (AMD EPYC).", "BoltzTraP2, band interpolation and Boltzmann transport (3 atoms, 6 bands, 185 irreducible k-points): 9 s on 4 vCPUs (Intel Xeon).", "BoltzTraP2, band interpolation and search for valleys (3 atoms, 6 bands, 185 irreducible k-points): 4 s on 4 vCPUs (Intel Xeon).", "Together these used 32 vCPU-minutes."]}}